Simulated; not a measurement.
{"formula": "MgZr2Rh2", "space_group": "Immm", "property": "relaxed structure and formation energy", "method": {"name": "r²SCAN", "program": "dft", "known_error": "On alloys and other crystals with few anions or none in our tests, it missed measured formation enthalpies by 0.05 eV per atom and volumes by 1.5% on average. Its competing phases and elements may have used any of our builds. Put on one zero, their energies agreed within 0.13 meV per atom in nine of ten, but about one magnetic run in fifty ended in another state."}, "notes": ["A learned potential took the relaxation's first steps, and DFT finished it. No distortion of lower symmetry was looked for, except any that an order of spins or orbitals brings, so the crystal may be unstable against one.", "The hull is built from a list of measured and predicted phases of these elements, in the same method. Most of those were relaxed by a learned potential and then loosely by DFT, which in a few left the potential's cell as it was.", "In our tests the cohesive energies of 22 transition metals missed by 0.4 eV per atom on average, and a compound carries its elements' errors in proportion.", "The states at the Fermi level are averaged over about 0.1 eV.", "The formation energy is relative to hcp Mg, ω-Zr (lower in r²SCAN than its usual form) and fcc Rh.", "Our list of phases has no other structure of this formula, so none was compared."], "structure": {"cell": {"a": 4.367, "b": 5.658, "c": 7.433}, "sites": [["Mg", "2a", 0, 0, 0], ["Zr", "4j", 0.5, 0, 0.2989], ["Rh", "4h", 0, 0.2337, 0.5]], "relaxed_in": "r²SCAN", "before_relaxation": {"source": "a calculated one from the Alexandria database", "space_group": "Immm", "cell": {"a": 4.379, "b": 5.682, "c": 7.51}, "sites": [["Mg", "2a", 0, 0, 0], ["Zr", "4j", 0.5, 0, 0.2995], ["Rh", "4h", 0, 0.2335, 0.5]]}}, "values": {"formation_energy_eV_per_atom": -0.646, "energy_above_hull_meV_per_atom": 52, "cohesive_energy_eV_per_atom": 5.44, "band_gap_eV": 0.0, "states_at_fermi_level_per_eV_per_atom": 0.7, "unenhanced_sommerfeld_coefficient_mJ_per_K2_per_mol_of_atoms": 1.65, "density_g_per_cm3": 7.46, "volume_Å3_per_atom": 18.36, "magnetic_order": "none", "dimensions_of_bonding": 3, "is_polar": false, "nearest_neighbours_Å": {"Rh–Rh": 2.64, "Mg–Rh": 2.65, "Zr–Rh": 2.68}, "neighbours": {"Mg": "4 Rh at 2.65 Å and 8 Zr (4 at 3.12 and 4 at 3.20 Å)", "Zr": "6 Rh (2 at 2.68 and 4 at 2.96 Å), 5 Zr (1 at 2.99 and 4 at 3.65 Å) and 4 Mg (2 at 3.12 and 2 at 3.20 Å)", "Rh": "2 Rh at 2.64 and 3.01 Å, 2 Mg at 2.65 Å and 6 Zr (2 at 2.68 and 4 at 2.96 Å)"}, "lowest_mixture_of_other_formulas": [{"formula": "MgZrRh", "space_group": "Pnma", "share_of_atoms": 0.6, "formation_energy_eV_per_atom": -0.582, "structure_is_by_analogy": true}, {"formula": "ZrRh", "space_group": "Pnma", "share_of_atoms": 0.4, "formation_energy_eV_per_atom": -0.871, "structure_is_from": "the Materials Project"}], "energy_above_that_mixture_meV_per_atom": 52}, "notes_on_the_results": {"notes": ["No lower state came from starting with parallel or opposed spins."]}, "run_times": {"relaxation_and_ground_state": ["The learned potential PET-MAD, first guess at the structure, which DFT may not use (5 atoms): 14 s on 4 vCPUs (AMD EPYC).", "r²SCAN single point, 9 runs: from 9 s (5 atoms, 384 k-points, light settings) to 29 s (10 atoms, 192 k-points, spin-polarised, light settings) on 4 vCPUs (Intel Xeon), summing to 2.4 min.", "r²SCAN single point, 2 runs (10 atoms, 192 k-points, spin-polarised, light settings): 6 to 18 s each on 16 vCPUs.", "r²SCAN relaxation (5 atoms, 576 k-points, 7 steps): 26 s on 4 vCPUs (Intel Xeon).", "r²SCAN single point with band energies (5 atoms, 576 k-points, bands at 398 k-points): 20 s on 4 vCPUs (Intel Xeon).", "Together these used 20 vCPU-minutes."]}}